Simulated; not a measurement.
{"title": "Selective deposition: MoOCl₄ [tetrachlorooxomolybdenum] on a layer of the inhibitor AcOH [acetic acid] on bare TiN(100)", "layer": {"each_molecule_binds_by": "AcOH → C₂H₃O₂* + ½ H₂", "molecules_in_the_full_cell": 10, "molecules_per_nm2": 5.6, "note": "The layer is taken as given here, whether or not it would form and last at a process's temperature."}, "notation": "A star marks what is bound to the surface, and an inhibitor's group is written as its formula in square brackets.", "series": [{"series": "Selective deposition: MoOCl₄ [tetrachlorooxomolybdenum] on a layer of AcOH [acetic acid] on each surface", "what_changes": "the surface"}, {"series": "Selective deposition: each precursor on a layer of AcOH [acetic acid] on bare TiN(100)", "what_changes": "the precursor"}, {"series": "Selective deposition: MoOCl₄ [tetrachlorooxomolybdenum] on a layer of each inhibitor on bare TiN(100)", "what_changes": "the inhibitor"}], "method": {"slab": "The slab was cut from the bulk crystal, with 4 atomic layers. The lowest 2 are held at the bulk's places. Its pattern was then repeated in a wider cell. Learned potentials proposed the layer's packing. For this record DFT relaxed all but the 80 held atoms of the slab's 230 (Ti₈₀C₂₀H₃₀N₈₀O₂₀), in a periodic cell of 13.36 by 13.36 Å at 90° (1.78 nm²) that is 27.5 Å high. Those atoms and that height are the full layer's.", "dft": "Plane-wave PAW DFT, with a cutoff of 540 eV (around which the plane waves fade out), a 2×2 mesh of k-points shifted from Γ by 0.5 and 0.5 of a step, Gaussian smearing of 0.2 eV and a dipole correction. Each gas is one molecule in a box, at the same cutoff. Structures were converged on r²SCAN+rVV10's own forces, to 0.05 eV/Å, or at worst 0.1, unless a doubt says otherwise, by our optimiser, in which a learned potential only chooses the next point. Each energy is then a single point with a search for lower electronic states, magnetic ones included. The values in optB88-vdW and rev-vdW-DF2 are such single points on r²SCAN+rVV10's structures, and not those methods' own minima or saddles.", "search": "The structures were proposed by the potential PET-MAD (PET-MAD-S 1.6, learned from r²SCAN without spin), with D3(BJ) added. For binding, the whole precursor was dropped on the layer from up to 24 starts, and the lowest were briefly annealed with the layer. A reaction's own start counts as bound too, unless the potential's way in to it has a hump that would hinder it. A lower start behind such a hump is noted, or listed as a reaction if it binds by over 1.8 eV. Each search's energies count from the lowest, in DFT, of a few forms of the layer alone, among them any lower one that it had itself made. These reactions were searched, unless a note says otherwise: the sort that is fastest on the clean face and up to two others, at the roomiest places that the layer leaves, and the likeliest of a few sorts of attack on the inhibitor. For each, the precursor was lowered into the layer from up to 24 starts, held with its bonds half made, and annealed. The lowest structures were climbed to saddles, or scanned along those bonds. Where the top was low, the precursor was also drawn back out by stages, to look for a higher point on its way in. DFT then converged the best path's top and its products, but didn't follow the path between them. A saddle has a negative curvature in DFT along the reacting bonds, and may have soft unstable motions besides. Where none was reached, the top is a structure that springs held, without the springs' energy, which can lie above or below the true saddle. Where the way in has a top too, the values are for the one whose free energy at 500 K is estimated to be higher, and each rate takes whichever is higher by its own method and temperature. A second learned potential also annealed some of the best structures, and its structure is used where DFT found that clearly lower. A lower pose or path, or another reaction altogether, may exist.", "states": "All of these are r²SCAN+rVV10's, unless a key names another method. An atom's number is its place in the cell, and a bonded neighbour is any atom within about 1.3 times the sum of the covalent radii, which at a saddle can be a mere contact. Energies count from the surface before the step, with any arriving gas far away. Atoms' moments are Hirshfeld's. The dipole is the whole cell's, and is positive where its positive end is on top. The room above a site is the mean distance to the inhibitors' nearest heavy atom from points 1.5, 3 and 4.5 Å above it, each counted up to 6 Å. Positions are those of the precursor and the atoms that hold it, with the vacuum along +z.", "rates": "Rates are by transition-state theory, from each named method's energies on r²SCAN+rVV10's structures, with a value for each temperature. The spread is the range of the methods' logarithms. rev-vdW-DF2 and optB88-vdW are close kin, so their agreement shows little. Gases are ideal, with their translation, rigid rotation, symmetry number and spin. Estimated vibrations come from a rule of ours, which turns a gas's rigid motions into soft vibrations and is fitted to calculated ones, so their prefactors are only typical ones. On 919 calculated states, most of them outside that fit, it misses the free energy's thermal part by 12% on average (about 13-fold in a rate at 280 °C), and by far more with bulky ligands, so it's shifted to match a like calculated state where there is one. Every site is taken to cover 0.2 nm², to match the calculated one, to ignore its neighbours and to trap each molecule that strikes it while it's empty. Desorption follows from that by detailed balance. “At once” marks a constant over kT/h, about 10¹³ s⁻¹, where this theory fails and no spread is given. A reaction's rate is how fast an unreacted site is converted for good, if that were its only reaction. A product can fall back until its by-product leaves, or until a further step uses it up, which is assumed to take a second. Only the time that a site spends unreacted is counted, so a rate can exceed that step's. The rate includes the wait for a molecule, so it can't exceed the collisions, and methods that all reach that limit may still differ on the barrier. Tunnelling, other conformers and a weakly bound molecule's free gliding are left out, so the spread isn't the whole error. These are single steps on an ideal face, and not rates of growth."}, "known_errors": ["This method's transition states missed our check against measurements: r²SCAN+rVV10 put 18 of 19, mostly of small molecules on silicon and metals, lower against the gas than experiments do, and was off by 0.38 eV on average (76% of their mean size, or 3.7 decades in a rate at 250 °C), and rev-vdW-DF2 by 0.30 eV (59%). A second check judged r²SCAN+rVV10's mean errors by pass marks that we fixed beforehand. Its measurements are mostly of small molecules, and its desorptions mostly of weakly bound ones, near 200 K. The 55 free-energy barriers to desorption from metals were 22% off, mostly too high, which passes, but is no better than guessing one value for all (rev-vdW-DF2 was 30% off, mostly too low, and misses). Without Au and Ag r²SCAN+rVV10's error is 32%, which would miss. The 31 on bare oxides and graphite were 18% off, which passes (rev-vdW-DF2 was 29% off, and misses). The 20 prefactors of desorption were 1.5 decades off, mostly too high, which only just passes, but is no better than guessing one value for all. The 16 free-energy barriers to a first reaction on metals were 26% off, mostly too low, which misses (rev-vdW-DF2 was 26% off, mostly too low, and misses). The 14 free-energy barriers to a layer's decomposition on metals were 51% off, mostly too high, which misses, and is no better than guessing one value for all (rev-vdW-DF2 was 50% off, and misses). The worst was four times too high, in a perfect layer that left its fragments no free site, and 3 more layers gave no value. The 10 chances that a precursor reacts at a collision were 4.2 decades off, too high in 8, which misses, and is no better than guessing one value for all (rev-vdW-DF2 was 4.0 decades off, too high in 8, and misses). About half of those references are our estimates from the dose that saturates a face, whereas the calculation is for its best site. The 12 chances that H₂ or CH₄ reacts at a collision with a metal were 1.6 decades off, too high in 12, which passes (rev-vdW-DF2 was 1.0 decades off, too high in 10, and passes). The 43 full layers' densities were 27% off, which misses. On metals the outcome was right for 42 of 43 molecules that react on heating, and 18 of 27 that leave whole, which misses. Another 5 of its slowest cases hadn't ended. No rate was checked for a precursor of Mo, Ru or Hf, on a native oxide, or for any precursor on a layer.", "The layer is one packing in a small periodic cell, on an ideal slab, and a missing molecule repeats in every cell. A real layer has a range of gaps, and boundaries and dirt, and can spread aside to make room. A co-reactant can also change it, as by hydrolysing a silane's remaining ligands. So these numbers don't say whether a real film grows. No barrier in a layer has been checked against a measurement.", "Forty cases on layers were searched again, from another seed and with twice the effort. In r²SCAN+rVV10, 76 bound states moved by 0.06 eV on average (5% of the binding), and three were lower by 0.2 to 0.9 eV. 126 reactions' tops moved by 0.15 eV (13% of their mean distance from the gas's level): 12 were lower by 0.2 to 1.3 eV, and 14 higher by 0.2 to 1.0. So the fastest rate at 250 °C moved over a hundredfold on 17 of 75 faces. Both searches share their potentials and their rules for sites, and can miss the same path.", "Outside the rates, energies are electronic ones, extrapolated to no smearing, with no zero-point, thermal or entropy terms and no spin–orbit coupling. They hold for this slab and coverage, and the slab's size wasn't varied for this case.", "These are calculated steps on ideal slabs, and no forecast of whether or where a film grows, even where the methods agree. A rule that we built on such steps called 22 of 50 published cases of selective deposition rightly (44%), where always saying “no selectivity” gets 25."], "on_the_full_layer": {"the_layer_alone": {"room_above_the_roomiest_site_Å": 2.8, "work_function_eV": 2.81, "dipole_e_Å": -0.32}, "binding": {"doubts": ["Some of these results are doubtful; see the notes after them."], "value": {"quantity": "adsorption energy of the whole precursor, which is negative where it binds", "eV": {"r²SCAN+rVV10": -2.25, "optB88-vdW": -1.98, "rev-vdW-DF2": -1.72}, "agreement": "The slab's 3 methods with dispersion agree on the sign, and span 0.53 eV, or 24% of r²SCAN+rVV10's value."}, "held_by": "the charge that it has traded with the surface, with no bond or hydrogen bond, going by distances", "shortest_distances_Å": {"its Cl to an inhibitor's H": 2.75}, "height_of_its_Mo_above_the_undisturbed_layer's_highest_heavy_atom_Å": 2.1, "bader_charge_of_the_bound_molecule_e": -0.91, "notes_on_the_results": {"doubts": ["The bound precursor is partly or wholly an ion, with no bond to the face or the layer. Such ions repel, so this binding holds only for about one to a cell, and doesn't show that they would fill the sites. No hybrid checked that transfer of charge, which semilocal functionals tend to overstate."]}}, "reactions": [{"sort": "scission of its Mo–Cl bond", "equation": "MoOCl₄ → MoOCl₃* + Cl*", "outcome": "Its products didn't keep their bonds as DFT relaxed them."}, {"sort": "an attack at the O that anchors the inhibitor, with a ligand going to the face's Ti", "equation": "[C₂H₃O₂]* + MoOCl₄ → Cl* + [C₂H₃O₂]MoOCl₃*", "outcome": "DFT converged a saddle. On the way in between the inhibitors, the potential found no hump that lay above both its own top of the reaction and a level 1.1 eV under the gas.", "doubts": ["Some of these results are doubtful; see the notes after them."], "values": [{"quantity": "energy of the saddle, from the layer and the gas apart", "eV": {"r²SCAN+rVV10": -0.05, "optB88-vdW": 0.22, "rev-vdW-DF2": 0.6}, "agreement": "The slab's 3 methods with dispersion disagree on the sign, and span 0.65 eV, about a value near zero."}, {"quantity": "barrier, from the bound precursor to the saddle", "eV": {"r²SCAN+rVV10": 2.2, "optB88-vdW": 2.2, "rev-vdW-DF2": 2.32}, "agreement": "The slab's 3 methods with dispersion span 0.12 eV, or 5% of r²SCAN+rVV10's value."}, {"quantity": "reaction energy with all the products on the surface, from the layer and the gas apart", "eV": {"r²SCAN+rVV10": -1.72, "optB88-vdW": -1.44, "rev-vdW-DF2": -1.16}, "agreement": "The slab's 3 methods with dispersion agree on the sign, and span 0.56 eV, or 33% of r²SCAN+rVV10's value."}], "states": [{"state": "the reaction's top", "energy_eV": -0.05, "lengths_Å": {"Mo231–O192": 2.98, "Cl233–Ti126": 2.5, "Mo231–Cl233": 2.46, "O192–Ti126": 2.36}, "height_of_its_Mo_above_the_undisturbed_layer's_highest_heavy_atom_Å": 1.0, "bonded_neighbours_Å": {"Ti126": "N148 2.05, N143 2.10, N149 2.21, N144 2.32, O192 2.36, Cl233 2.50", "O192": "C190 1.26, Ti126 2.36", "Mo231": "O232 1.66, Cl236 2.30, Cl234 2.35, Cl235 2.36, Cl233 2.46", "Cl233": "Mo231 2.46, Ti126 2.50"}, "bader_charges_e": {"Ti126": 2.01, "O192": -1.26, "Mo231": 2.2, "Cl233": -0.57}, "moments_muB": {"cell": 1.0, "Ti126": 0.0, "O192": 0.0, "Mo231": 0.82, "Cl233": 0.01}, "work_function_eV": 4.18, "dipole_e_Å": -1.69}, {"state": "the products on the surface", "energy_eV": -1.72, "lengths_Å": {"Mo231–O192": 2.06, "Cl233–Ti126": 2.24, "Mo231–Cl233": 4.34, "O192–Ti126": 4.6}, "height_of_its_Mo_above_the_undisturbed_layer's_highest_heavy_atom_Å": 2.1, "bonded_neighbours_Å": {"Ti126": "N144 2.11, N148 2.11, N149 2.13, N143 2.14, N106 2.22, Cl233 2.24", "O192": "C190 1.27, Mo231 2.06", "Mo231": "O232 1.66, O192 2.06, Cl236 2.31, Cl234 2.34, Cl235 2.35", "Cl233": "Ti126 2.24"}, "bader_charges_e": {"Ti126": 1.99, "O192": -1.22, "Mo231": 2.27, "Cl233": -0.56}, "moments_muB": {"cell": 0.97, "Ti126": 0.0, "O192": 0.02, "Mo231": 0.8, "Cl233": 0.0}, "work_function_eV": 4.59, "dipole_e_Å": -2.09}], "positions_Å": {"the reaction's top": "Ti126 6.58 -0.12 13.00; N143 4.74 0.67 12.39; N144 7.36 1.95 12.32; N148 6.01 -1.96 12.31; N149 8.64 -0.67 12.40; C190 4.57 -1.53 15.12; O192 5.76 -1.19 14.93; Mo231 6.87 0.00 17.43; O232 6.36 -1.47 17.98; Cl233 7.45 0.77 15.17; Cl234 9.18 -0.44 17.50; Cl235 4.79 1.05 17.07; Cl236 7.17 1.40 19.23"}, "notes_on_the_results": {"doubts": ["Its saddle wasn't followed down to the reactants and the products."]}}], "note_on_the_rates": "They have each molecule wait as the bound ion, whose coverage isn't known. For the gas meeting an empty site, which is an upper limit, the fastest has a log10 rate of -2.4 per site per second at 250 °C in r²SCAN+rVV10.", "rates": {"celsius": [250, 400, 550], "gas_pressure_Pa": 10, "log10_collisions_with_a_site_per_second": [4.2, 4.1, 4.1], "the_whole_molecule": {"vibrations": "estimated", "entropy_of_adsorption_J_per_mol_K_at_400_C_and_1_bar": -166, "desorption": {"log10_prefactor_per_second_at_400_C": 16.6, "arrhenius_activation_energy_eV_at_400_C": {"r²SCAN+rVV10": 2.1, "rev-vdW-DF2": 1.57, "optB88-vdW": 1.83}, "log10_rate_constant_per_second": {"r²SCAN+rVV10": [-3.7, 0.9, 3.7], "rev-vdW-DF2": [1.4, 4.8, 6.9], "optB88-vdW": [-1.1, 2.9, 5.3], "spread": [5.1, 3.9, 3.2]}}, "log10_share_of_sites_taken_if_it_did_not_react": {"r²SCAN+rVV10": [0.0, 0.0, -0.2], "rev-vdW-DF2": [0.0, -0.8, -2.9], "optB88-vdW": [0.0, 0.0, -1.3], "spread": [0.0, 0.8, 2.7]}}, "reactions": [{"equation": "[C₂H₃O₂]* + MoOCl₄ → Cl* + [C₂H₃O₂]MoOCl₃*, where the inhibitor's group is in square brackets", "note": "By r²SCAN+rVV10 at 550 °C its product mostly falls back, so its rate rests on the assumed further step, and would be higher if that is quicker.", "vibrations": "estimated", "over_its_transition_state_from_the_bound_molecule": {"log10_prefactor_per_second_at_400_C": 10.9, "arrhenius_activation_energy_eV_at_400_C": {"r²SCAN+rVV10": 2.19, "rev-vdW-DF2": 2.31, "optB88-vdW": 2.19}, "log10_rate_constant_per_second": {"r²SCAN+rVV10": [-10.2, -5.5, -2.5], "rev-vdW-DF2": [-11.4, -6.4, -3.3], "optB88-vdW": [-10.2, -5.5, -2.5], "spread": [1.2, 0.9, 0.8]}}, "log10_reverse_rate_constant_per_second": {"r²SCAN+rVV10": [-3.4, 0.3, 2.6], "rev-vdW-DF2": [-4.3, -0.4, 2.1], "optB88-vdW": [-3.3, 0.3, 2.7], "spread": [1.0, 0.7, 0.6]}, "log10_rate_of_first_reaching_its_product_per_site_per_second": {"r²SCAN+rVV10": [-10.2, -5.5, -2.7], "rev-vdW-DF2": [-11.4, -7.2, -6.1], "optB88-vdW": [-10.2, -5.5, -3.8], "spread": [1.2, 1.7, 3.4]}, "log10_rate_per_site_per_second": {"r²SCAN+rVV10": [-10.2, -6.0, -5.3], "rev-vdW-DF2": [-11.4, -7.3, -8.2], "optB88-vdW": [-10.2, -6.0, -6.5], "spread": [1.2, 1.3, 2.9]}}]}}, "on_the_layer_with_one_molecule_missing": {"the_layer_alone": {"room_above_the_roomiest_site_Å": 3.3, "work_function_eV": 2.83, "dipole_e_Å": -0.34}, "binding": {"value": {"quantity": "adsorption energy of the whole precursor, which is negative where it binds", "eV": {"r²SCAN+rVV10": -4.09, "optB88-vdW": -3.54, "rev-vdW-DF2": -3.1}, "agreement": "The slab's 3 methods with dispersion agree on the sign, and span 0.99 eV, or 24% of r²SCAN+rVV10's value."}, "held_by": "bonding of its O to the face's Ti and bonding of its Cl to the face's Ti", "shortest_distances_Å": {"its Cl to the face's Ti": 2.47, "its O to the face's Ti": 1.86}, "height_of_its_Mo_above_the_undisturbed_layer's_highest_heavy_atom_Å": -0.4, "bader_charge_of_the_bound_molecule_e": -1.31}, "reactions": [{"sort": "scission of its Mo–Cl bond", "equation": "MoOCl₄ → MoOCl₃* + Cl*", "outcome": "Its products didn't keep their bonds as DFT relaxed them."}, {"sort": "an attack at the O that anchors the inhibitor, with a ligand going to the face's Ti", "equation": "[C₂H₃O₂]* + MoOCl₄ → Cl* + [C₂H₃O₂]MoOCl₃*"}], "note_on_the_rates": "The bound precursor hardly leaves at these temperatures, so its metal is taken up however slowly it then reacts.", "rates": {"celsius": [250, 400, 550], "gas_pressure_Pa": 10, "log10_collisions_with_a_site_per_second": [4.2, 4.1, 4.1], "the_whole_molecule": {"vibrations": "estimated", "entropy_of_adsorption_J_per_mol_K_at_400_C_and_1_bar": -211, "desorption": {"log10_prefactor_per_second_at_400_C": 18.9, "arrhenius_activation_energy_eV_at_400_C": {"r²SCAN+rVV10": 4.01, "rev-vdW-DF2": 3.02, "optB88-vdW": 3.46}, "log10_rate_constant_per_second": {"r²SCAN+rVV10": [-19.8, -11.1, -5.7], "rev-vdW-DF2": [-10.2, -3.7, 0.4], "optB88-vdW": [-14.5, -7.0, -2.3], "spread": [9.6, 7.4, 6.1]}}, "log10_share_of_sites_taken_if_it_did_not_react": {"r²SCAN+rVV10": [0.0, 0.0, 0.0], "rev-vdW-DF2": [0.0, 0.0, 0.0], "optB88-vdW": [0.0, 0.0, 0.0], "spread": [0.0, 0.0, 0.0]}}}, "notes_on_the_results": {"doubts": ["No reaction with lasting products was found, which doesn't show that there is none."]}}, "run_times": ["annealing of the layer with the learned potential PET-MAD and D3(BJ), 2 runs (223 to 230 atoms): 407 to 576 s each on 16 vCPUs (Intel Xeon).", "search for the precursor's poses on the layer with the learned potential PET-MAD and D3(BJ), 2 runs (229 to 236 atoms): 829 to 1,158 s each on 16 vCPUs (AMD EPYC).", "search for the precursor's reaction in the layer with the learned potential PET-MAD and D3(BJ), 4 runs (229 to 236 atoms): 2,103 to 2,738 s each on 16 vCPUs (AMD EPYC, Intel Xeon).", "r²SCAN+rVV10 relaxation of a molecule in the DFT code, with the learned potential PET-MAD choosing the steps (6 atoms): 19 s on 8 vCPUs (AMD EPYC).", "r²SCAN+rVV10 single point of a molecule in the DFT code, with a search for lower electronic states (6 atoms): 23 s on 8 vCPUs (AMD EPYC).", "r²SCAN+rVV10 relaxation, with the learned potential PET-MAD choosing the steps, 9 runs (223 to 236 atoms): 105 to 5,665 s each on 16 vCPUs (AMD EPYC, Intel Xeon).", "anneals by molecular dynamics, and relaxations with a learned potential, and not DFT, 3 runs (229 to 236 atoms): 116 to 232 s each on one shared H100.", "r²SCAN+rVV10 single point, with a search for lower electronic states, 5 runs (223 to 236 atoms): 1,311 to 3,459 s each on 16 vCPUs (AMD EPYC, Intel Xeon).", "r²SCAN+rVV10 relaxation, with the learned potential PET-MAD choosing the steps, 3 runs (229 to 236 atoms): 704 to 978 s each on 32 vCPUs (AMD EPYC, Intel Xeon).", "r²SCAN+rVV10 single point, with a search for lower electronic states, 5 runs (229 to 236 atoms): 492 to 1,185 s each on 32 vCPUs (AMD EPYC, Intel Xeon).", "a run of the DFT code that needed more memory (230 atoms): 1,430 s on 16 vCPUs (Intel Xeon).", "r²SCAN+rVV10 search for a saddle in the DFT code, with the learned potential PET-MAD choosing the steps (236 atoms): 670 s on 16 vCPUs (AMD EPYC).", "r²SCAN+rVV10 search for a saddle in the DFT code, with the learned potential PET-MAD choosing the steps (236 atoms): 977 s on 32 vCPUs (AMD EPYC).", "rev-vdW-DF2 single point, with a search for lower electronic states, 2 runs (223 to 230 atoms): 377 to 409 s each on 16 vCPUs (AMD EPYC).", "optB88-vdW single point, with a search for lower electronic states, 2 runs (223 to 230 atoms): 452 to 595 s each on 16 vCPUs (AMD EPYC).", "rev-vdW-DF2 single point of a molecule in the DFT code, with a search for lower electronic states (6 atoms): 56 s on 8 vCPUs (Intel Xeon).", "optB88-vdW single point of a molecule in the DFT code, with a search for lower electronic states (6 atoms): 19 s on 8 vCPUs (AMD EPYC).", "rev-vdW-DF2 single point, with a search for lower electronic states, 4 runs (229 to 236 atoms): 387 to 886 s each on 32 vCPUs (AMD EPYC, Intel Xeon).", "optB88-vdW single point, with a search for lower electronic states, 4 runs (229 to 236 atoms): 307 to 715 s each on 32 vCPUs (AMD EPYC, Intel Xeon)."]}